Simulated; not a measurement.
{"film": "amorphous InGaZnO₄ (cooled at 3 K/ps)", "defect": "two H in an oxygen vacancy", "series": "Pairs of H in oxygen vacancies in amorphous InGaZnO₄ (cooled at 3 K/ps), from site to site", "method": "Plane-wave PAW DFT in our DFT code, at the one k-point (¼, ¼, ¼) and at the film's own fixed lattice. r²SCAN found the structures, with the middle of a smooth cutoff at 330 eV in the searches and then at 540 eV. HSE06, DD-PBE0 and HISS are single points at those structures, at 510 eV. DD-PBE0 has 1/ε∞ = 0.275 of exact exchange, by the film's calculated ε∞, and HISS is a double range-separated hybrid. An even number of electrons was relaxed without spin, and then tested for a lower magnetic state in r²SCAN, but in the hybrids only at saddles with a narrow gap. \"HSE06, relaxed\" is no single point, but has each structure converged again in HSE06. At each charge DFT relaxed starting structures about the site, and for a full shell that stayed there a learned potential proposed more. The lowest form at the site was taken, which needn't be the lowest in the cell. Where hops were searched, it then settled, step by step, into any lower minimum that it reaches with its electrons kept, either over less than 0.2 eV or, if that minimum is no hop away, by a way no higher than its lowest hop. Values are for the settled form unless they say otherwise. At charge 0 only forms with both H on metals were searched, and others may lie lower. At +2, which was searched less widely, the pair is H₂, or one H on metal with a hydroxyl near it. A formation energy has the Fermi level at the conduction edge, counts O from ½O₂ and H from ½H₂ at rest, and has Kumagai and Oba's correction for a charge's images. A level (q/q′) is the Fermi level at which those charges tie. Levels are counted from the same method's conduction edge in the perfect cell, with its atoms at rest, so a negative one is in the gap and a positive one in the band. That edge is at Γ, from a 2×2×2 mesh. Electrons that spread over more than a quarter of the atoms are the band's, and give no value. Atoms' shares and charges, lengths and harmonic wavenumbers are r²SCAN's. A free energy adds the ideal gas and three modes for each atom that comes or goes, and no other change in the film's vibrations or edges. To see whether the glass itself had relaxed, each full shell's form was undone, with any missing O put back in the best of up to 25 holes. A form one hop away wasn't, and may include such a gain. It's the end of one of the lowest few hops, and others may end lower. In, Ga and Zn count as bonded to O within 2.65, 2.35 and 2.5 Å, and to H within 2.45, 2.2 and 2.25. A bond to O is broken or made if it passes that by 0.15 Å on both sides. Coordinates are in Å from the O, the vacant site, the H or the middle of two H.", "film's_making": "The film is modelled by 8 cubic, periodic and stoichiometric cells of 168 atoms, with no surface and no hydrogen of their own. A learned potential cooled each from a melt, at 3 K/ps from 1,900 to 700 K, at no pressure. r²SCAN relaxed the cells to zero pressure, though a cube keeps a shear stress of about 1 GPa, and aged them: it put a vacancy (neutral, and +2) or a proton at each O, or a hydride beside each metal atom, relaxed, undid that and relaxed again, and kept any form that was over 0.04 eV lower with no O–O or metal–metal bond. A wider search can still find lower ones. A sputtered or ALD film isn't made so, and its structure may differ.", "known_errors": "At 34 sites r²SCAN's search was repeated with twice the effort and another seed. Of their 60 forms, 49 kept their energy within 0.05 eV. Seven came out lower, by up to 0.4 eV (about 30% of r²SCAN's gap), and four higher, by up to 0.75. Forms in five compositions were relaxed again in cells eight times as large, in r²SCAN at the lower cutoff and with no new search. Some bare vacancies then gave their electrons to the band, and fell by 0.4 to 1.5 eV (30% of r²SCAN's gap or more), so the small cell can hold forms that a film wouldn't. They were all three neutral ones whose filled level lay within 0.3 eV of the conduction edge, three of 13 from there to 0.7, and seven of nine at +1 within 0.6, but none of 13 deeper forms. With electrons kept at the defect, 39 levels moved by 0.05 eV (root mean square; 4% of that gap), and 81 formation energies by 0.06, but 20 others, in which more than five atoms move over 0.5 Å, by 0.18 (15%). At the same structures, 16 r²SCAN levels differed in VASP by 0.04 eV, and 40 formation energies by 0.07 (root mean squares; 3 and 5% of the gap). From each method's conduction edge, 29 levels lay on average 0.57 eV higher in r²SCAN than in the RPA with G₀W₀'s edge, and 0.40 higher in HSE06 (19 and 14% of G₀W₀'s gap). DD-PBE0's and HISS's differed from the RPA's by 2 and 5% of it (root mean squares), though their gaps are 17% wider.", "lab_check": "We found no measured thermodynamic level or formation energy of this defect in an amorphous film, so those and their trends with composition are unchecked. HSE06's gap of amorphous InGaZnO₄ is 21% under measured ones, and DD-PBE0's and HISS's are 8 to 9% over.", "cell": {"atoms": "In24 Ga24 Zn24 O96", "side_Å": 12.9, "film's_density_g/cm³": 5.88}, "site": "cell 6, site 88 (In2Zn2), an O that was chosen at random, apart from its cell's others", "that_O_in_the_perfect_film": {"its_metals_(and_how_many_O_each_has)": "Zn at 2.02 Å (4 O), In at 2.07 Å (6 O), Zn at 2.10 Å (5 O), In at 2.12 Å (5 O)", "Bader_charge_e": -1.27, "electron's_potential_energy_over_the_mean_at_O_eV": 0.22, "atoms_within_3.5_Å_xyz": "O 0.00 0.00 0.00; Zn -1.44 -1.08 0.91; In 1.15 0.68 -1.59; Zn 1.50 -1.24 0.78; In -0.64 1.85 0.83; O 0.03 -1.74 2.06; O -1.38 0.47 2.27; O 2.79 0.30 -0.15; O 1.01 2.70 -0.49; O -0.77 0.96 -2.71; O 1.51 -2.46 -0.77; O -2.50 1.79 -0.12; O -1.70 -1.96 -1.85; Ga -2.36 1.47 -1.90"}, "cell's_gap_eV": {"r²SCAN": 1.44, "HSE06": 2.57, "DD-PBE0": 3.51, "HISS": 3.5, "HSE06, relaxed": 2.64}, "calculated_static_permittivity_in_the_correction": 12.8, "charges": [{"charge": "+2", "starting_structures": "31, of which 1 went to another place or bonding", "hydrogen_is": "one H on metal and a hydroxyl", "hydrogen": [{"nearest_O_Å": 2.626, "its_metals": "In at 1.93 Å (5 O), In at 2.02 Å (4 O)", "other_H_Å": 3.234, "Bader_charge_e": -0.47}, {"nearest_O_Å": 1.021, "next_O_Å": 1.56, "between_those_O_Å": 2.56, "nearest_O's_metals": "Ga at 1.95 Å (4 O), Zn at 2.05 Å (4 O), Zn at 2.11 Å (4 O)", "other_H_Å": 3.234, "Bader_charge_e": 0.61}], "from_the_chosen_site_Å": 1.39, "film's_change": {"furthest_move": "In by 0.80 Å", "move_over_0.5_Å": "1 In, 2 O and 1 Zn", "bonds_broken": "2 In–O, 1 Ga–O and 2 Zn–O", "bonds_made": "1 In–O, 1 Ga–O and 1 Zn–O"}, "H's_wavenumbers_cm⁻¹": [2642, 1267, 1260, 1171, 940, 659], "formation_energy_eV": {"r²SCAN": 2.65, "HSE06": 2.84, "DD-PBE0": 3.64, "HISS": 3.73, "HSE06, relaxed": 2.89}, "of_which_the_images'_correction_in_r²SCAN_eV": 0.45, "to_add_for_a_free_energy_eV": {"for its H, against 0.05 bar of H₂": {"100 °C": 0.73}, "note": "Those two gases can't be in equilibrium together. In H₂, water sets a far lower potential for O, which wasn't calculated."}}, {"charge": "+1", "starting_structures": "2, of which 1 trapped their charge elsewhere in the film and 1 gave electrons to the conduction band", "no_form": "r²SCAN found none here, and the hybrids weren't tried."}, {"charge": "0", "starting_structures": "39", "hydrogen_is": "two H on metals", "hydrogen": [{"nearest_O_Å": 2.571, "its_metals": "In at 1.76 Å (5 O), Zn at 2.22 Å (5 O)", "other_H_Å": 2.859, "Bader_charge_e": -0.41}, {"nearest_O_Å": 2.602, "its_metals": "In at 1.76 Å (4 O)", "other_H_Å": 2.859, "Bader_charge_e": -0.39}], "from_the_chosen_site_Å": 1.51, "film's_change": {"furthest_move": "O by 1.05 Å", "move_over_0.5_Å": "6 O and 2 In", "bonds_broken": "3 In–O, 2 Ga–O and 3 Zn–O", "bonds_made": "2 In–O, 1 Ga–O and 4 Zn–O"}, "atoms_within_3.5_Å_xyz": "H 0.52 -1.31 0.22; H -0.52 1.31 -0.22; In -0.83 0.85 1.45; In 1.71 -0.59 -0.87; Ga -1.91 -0.14 -1.37; O -2.25 -0.57 0.39; O -0.42 -0.76 -2.39; O 2.08 1.48 0.02; Zn -1.27 -2.27 1.12; O -0.78 -0.88 2.71; O 1.88 0.82 -2.53; Ga 1.63 2.40 -1.52; O 0.34 2.11 2.68", "H's_wavenumbers_cm⁻¹": [1648, 1633, 725, 692, 576, 446], "formation_energy_eV": {"r²SCAN": 3.8, "HSE06": 3.65, "DD-PBE0": 3.65, "HISS": 3.85, "HSE06, relaxed": 3.63}, "a_lower_form_one_hop_away": {"hop": "from two H on metals to one H on metal and a hydroxyl", "barrier_in_r²SCAN_eV": 1.09, "formation_energy_eV": {"r²SCAN": 3.67, "HSE06": 3.41, "DD-PBE0": 3.43, "HISS": 3.7, "HSE06, relaxed": 3.39}}, "to_add_for_a_free_energy_eV": {"note": "Those two gases can't be in equilibrium together. In H₂, water sets a far lower potential for O, which wasn't calculated."}}], "level_(+2/0)_from_the_conduction_edge_eV": {"r²SCAN": 0.57, "HSE06": 0.41, "DD-PBE0": 0.0, "HISS": 0.06, "HSE06, relaxed": 0.37}, "that_level_with_the_lower_forms_one_hop_away_eV": {"r²SCAN": 0.51, "HSE06": 0.29, "DD-PBE0": -0.11, "HISS": -0.02, "HSE06, relaxed": 0.25}, "stable_charge_at_the_conduction_edge,_before_any_hop": {"r²SCAN": "+2", "HSE06": "+2", "DD-PBE0": "+2", "HISS": "+2", "HSE06, relaxed": "+2"}, "those_methods_agree_on_it": true, "formation_energy_of_this_site's_vacancy_with_no_H,_before_any_settling_elsewhere,_by_charge_eV": {"+2": {"r²SCAN": 3.22, "HSE06": 3.48, "DD-PBE0": 4.33, "HISS": 4.56}, "0": {"r²SCAN": 3.24, "HSE06": 3.06, "DD-PBE0": 3.11, "HISS": 3.46, "HSE06, relaxed": 3.05}}, "energy_of_filling_it_from_H₂,_for_each_H,_with_electrons_at_the_conduction_edge_eV": {"from charge 0 to 0": {"r²SCAN": 0.28, "HSE06": 0.3, "DD-PBE0": 0.27, "HISS": 0.2, "HSE06, relaxed": 0.29}, "from charge +2 to 0": {"r²SCAN": 0.29, "HSE06": 0.08, "DD-PBE0": -0.34, "HISS": -0.35}}, "notes": ["In DD-PBE0 and HISS, the other charge is the stable one after that hop."], "note_on_the_runs": "A run of rough relaxations has up to four, with the time of all and the steps of the longest.", "run_times": ["rough r²SCAN relaxations of a search, in our DFT code, 42 runs (168 to 169 atoms): 52 to 709 s each on 8 vCPUs (AMD EPYC).", "relaxations with a learned potential, and not DFT, 2 runs (169 atoms): 5 to 6 s each on one shared H100.", "r²SCAN relaxation and single point, in our DFT code, 4 runs (168 to 169 atoms): 199 to 272 s each on 8 vCPUs (AMD EPYC).", "single points in HSE06, DD-PBE0, HISS, with the search for lower states, in our DFT code, 3 runs (168 to 169 atoms): 43 to 52 s each on one H200.", "HSE06 relaxation and single point, in our DFT code, 3 runs (168 to 169 atoms): 24 to 33 s each on one H200.", "r²SCAN force constants by finite differences, in our DFT code, 3 runs (168 to 169 atoms): 212 to 669 s each on 8 vCPUs (AMD EPYC).", "the molecule O₂ in each method, in our DFT code (2 atoms): 256 s on 8 vCPUs (AMD EPYC).", "the molecule H₂ in each method, in our DFT code (2 atoms): 149 s on 8 vCPUs (AMD EPYC).", "single points in r²SCAN, HSE06, DD-PBE0, HISS, with the search for lower states, in our DFT code (168 atoms): 142 s on one H200.", "single points in HSE06, with the search for lower states, in our DFT code (168 atoms): 34 s on one H200."]}